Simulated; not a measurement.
{"step": "H in the O vacancy + H on a nearby anion → the vacancy + H₂, in a cell of charge +2", "site": "a vacancy of O", "place": "0.8 Å into the amorphous Al₂O₃ from interface 1, the Ga face, (0001), of Al₀.₂₅Ga₀.₇₅N under Al₂O₃", "stack": "Al₂O₃ on Al₀.₂₅Ga₀.₇₅N(0001)", "series": ["the reactions of one O vacancy (at O161, a vacancy of O) in a stack of Al₂O₃ on Al₀.₂₅Ga₀.₇₅N(0001), by the reagent", "the step H in the O vacancy + H on a nearby anion → the vacancy + H₂, in a cell of charge +2, at the O vacancy of amorphous Al₂O₃ in a stack of Al₂O₃ on Al₀.₂₅Ga₀.₇₅N(0001), by its depth at interface 1, the Ga face, (0001), of Al₀.₂₅Ga₀.₇₅N under Al₂O₃"], "model": "The clean cell has 285 atoms and is 11.5 × 11.5 Å in the plane. It repeats 13 Å of Al₀.₂₅Ga₀.₇₅N and 11 Å of amorphous Al₂O₃, with no vacuum. The cell is a periodic stack of 13 Å of Al₀.₂₅Ga₀.₇₅N(0001), at GaN's r²SCAN lattice in the plane, and 11 Å of amorphous Al₂O₃, of about 3.2 g/cm³. The alloy's Al atoms lie at random, while its band edges are those of an ordered crystal. The channel's two faces have 12 N–Al, 10 Ga–O, 4 Al–O, 3 N–H and 1 Ga–H bonds. The film has just enough oxygen to close every shell. The learned potentials NEP89 and PET-MAD melted the film and cooled it over about 110 ps, with restraints that kept the faces' chosen bonds, the layers and a small dipole, and hindered its crystallising. It was chosen from several such quenches for a clean gap and a weak field in the channel, in r²SCAN, as Al₂O₃ on GaN(0001), whose elements were then changed. r²SCAN made and undid 24 defects in it, to let it settle, and relaxed its atoms and its period. A real interface has many local structures, and this is only one model. The disorder of so small a cell leaves a built-in field of about 0.6 V/nm in the film, in HSE06, which shifts its levels with depth. The Al₂O₃ has partly ordered, following the crystal, with its O in five planes, so it is no true glass, though its band edges are taken as the glass's.", "method": "Plane-wave PAW DFT in our DFT code, with waves that fade out about a cutoff of 510 eV and end at 561, the one k-point (¼, ¼, ¼) and 0.01 eV of Gaussian smearing. A model of springs sketched routes for this step, with its possible partners and the sides from which they meet. A learned potential followed those, and proposed 4 routes. The meta-GGA r²SCAN took a single point at each one's top, and relaxed the ends of the lowest 3, with all atoms free in a fixed lattice. It ran a climbing-image nudged elastic band of five inner images on 1 of them. The screened hybrid HSE06 then relaxed that route's ends and band again. The values in the double range-separated hybrid HISS are single points on HSE06's structures. A charge's periodic images are removed by this study's own solution of Komsa and Pasquarello's model for layered dielectrics. A band edge is the bulk's in the same functional, lined up by the potential in its layer. Every functional's start, top and end were solved with a search for lower electronic states. This is one step at one site of one model, and another mechanism can be lower. The energies have no vibrations, tunnelling or temperature.", "known_errors": "Against 10 measured activation energies of H₂'s reaction with dangling bonds and of the H's loss, with zero-point terms, HSE06 was 0.35 eV off on average (16% of their size). That missed our marks, but beat predicting no change between like cases. The others' mean misses were: HISS 0.36 eV (17%), r²SCAN 0.39 eV (18%). At the Si and Ge of a channel, its barriers counted from H₂ in the gas were on average 0.33 eV too low (21%), and its energies to free an H atom 0.48 eV too high (18%). Some of the measured barriers count from H₂ dissolved in the oxide, which could move that first error by 0.1 eV (6%) either way. Those are all in Si, SiGe, SiC or SiO₂, and no other material's, passivant's or step's energy was checked. In 162 cases drawn at random, a wider search from another seed found a top over 0.1 eV lower in r²SCAN for 11, by up to 1.05 eV (65% of its barrier). In 124 cases, VASP's r²SCAN barrier on the same structures differed by 0.01 eV on average (0.9%).", "notes": ["The two paths differ in whether Al211–H286 changes, so some of the functionals' spread may come from that."], "conventions": "The reaction energy is the end's less the start's. Each is this route's own local minimum, with the reactants or the products side by side, and their lowest form can lie well under it. Atoms keep their numbers in the clean stack, but for added ones and the site's own H, which follow those, and z runs across the layers. Each near atom is given in one periodic image, so a bond may cross the cell's edge. An IAO charge is an atom's charge in our DFT code's intrinsic atomic orbitals. This thin cell's gap is wider than the bulk's, so it can hold a carrier on atoms that it would leave in a thick layer.", "bonds_in_HSE06": {"broken": ["Ga146–H286", "O164–H287"], "formed": ["Ga149–O164", "H286–H287"]}, "barrier_eV": {"HSE06": 1.19, "HISS": 1.27, "r²SCAN": 1.1}, "reverse_barrier_eV": {"HSE06": 0.12, "HISS": 0.17, "r²SCAN": 0.11}, "reaction_energy_eV": {"HSE06": 1.07, "HISS": 1.1, "r²SCAN": 0.99}, "agreement_of_the_functionals": {"spread_of_the_barrier": "0.17 eV, or 14% of HSE06's barrier", "all_give_the_reaction_energy_one_sign": true}, "paths": {"HSE06": {"distance_along_it_angstrom": [0.0, 0.41, 0.94, 1.41, 1.84, 2.12, 2.4], "uncorrected_energy_eV": [0.0, 0.06, 0.3, 0.67, 1.19, 1.11, 1.08], "lengths_angstrom": {"Ga146–H286": [1.69, 1.66, 1.62, 1.63, 1.81, 1.96, 2.05], "Ga149–O164": [2.42, 2.48, 2.43, 2.29, 2.12, 2.03, 2.0], "O164–H287": [0.97, 0.97, 0.97, 1.01, 1.42, 1.71, 1.9], "Al200–H286": [2.34, 2.28, 2.4, 2.6, 2.68, 2.61, 2.54], "Al211–H286": [1.95, 2.16, 2.47, 2.64, 2.62, 2.68, 2.79], "H286–H287": [2.31, 2.12, 1.71, 1.31, 0.89, 0.79, 0.77]}}, "r²SCAN": {"distance_along_it_angstrom": [0.0, 0.47, 0.89, 1.36, 1.83, 2.12, 2.38], "uncorrected_energy_eV": [0.0, 0.08, 0.28, 0.61, 1.11, 1.03, 1.0], "lengths_angstrom": {"Ga146–H286": [1.69, 1.65, 1.62, 1.62, 1.8, 1.95, 2.04], "Ga149–O164": [2.36, 2.43, 2.41, 2.3, 2.11, 2.02, 1.99], "O164–H287": [0.98, 0.97, 0.97, 1.01, 1.42, 1.72, 1.91], "Al200–H286": [2.36, 2.29, 2.38, 2.58, 2.68, 2.61, 2.53], "Al211–H286": [1.93, 2.17, 2.41, 2.61, 2.61, 2.67, 2.77], "H286–H287": [2.31, 2.1, 1.76, 1.36, 0.89, 0.79, 0.77]}}}, "hydrogen's_vibrations_in_r²SCAN": {"moving_atoms_with_all_others_held": ["H286", "H287"], "harmonic_modes_per_cm": {"start": [799, 908, 951, 1011, 1549, 3353], "top": ["391i", 550, 986, 1262, 1398, 2316], "end": [430, 546, 657, 735, 880, 3919]}, "zero_point_energy_to_add_eV": {"barrier": {"H": -0.128, "D": -0.09}, "reverse_barrier": {"H": -0.041, "D": -0.029}, "reaction_energy": {"H": -0.087, "D": -0.062}}}, "rates": {"about": "Estimates as (kT/h) exp(−barrier/kT), with any zero-point term above, and with no entropy or tunnelling. They are for atoms that already lie as at that end, so the supply of a reactant isn't in them. A barrier under 0.15 eV has none, nor has a path with no top between its ends, or an end that is held or that lies over a dip. The isotope ratio is from the harmonic partition functions of the modes above. An error of 0.1 eV is a factor of 18 at 125 °C, and of 6 at 400 °C.", "forward at 125 °C": {"log10_per_second": {"HSE06": -0.5, "HISS": -1.5, "r²SCAN": 0.6}, "spread_in_decades": 2.1, "rate_over_that_with_D_for_every_moving_H": 3.1}, "forward at 400 °C": {"log10_per_second": {"HSE06": 5.2, "HISS": 4.6, "r²SCAN": 5.9}, "spread_in_decades": 1.3, "rate_over_that_with_D_for_every_moving_H": 2.1}}, "electrons_in_HSE06": {"gap of Al₀.₂₅Ga₀.₇₅N, eV": 3.71, "start": {"iao_charges": {"H286": -0.2, "H287": 0.39, "Al211": 1.27, "Ga146": 0.79, "Al200": 1.31, "O164": -0.73}}, "top": {"iao_charges": {"H286": -0.1, "H287": 0.23, "Al211": 1.31, "Ga146": 0.84, "Al200": 1.32, "O164": -0.8}, "localised orbitals over the valence edge of Al₀.₂₅Ga₀.₇₅N": [{"eV": 4.6, "spin": "both", "filling": 0.0, "largest_shares": {"Ga149": 0.1, "Ga146": 0.05, "H286": 0.05, "H287": 0.05}}]}, "end": {"iao_charges": {"H286": 0.01, "H287": 0.11, "Al211": 1.3, "Ga146": 0.88, "Al200": 1.32, "O164": -0.83}, "localised orbitals over the valence edge of Al₀.₂₅Ga₀.₇₅N": [{"eV": 4.7, "spin": "both", "filling": 0.0, "largest_shares": {"Ga146": 0.07, "Ga149": 0.06, "N132": 0.06, "H286": 0.05}}]}}, "ends_in_HSE06": {"start": [{"atom": "H286", "bonds_angstrom": {"Ga146": 1.689}}, {"atom": "H287", "bonds_angstrom": {"O164": 0.975}}, {"atom": "Al211", "bonds_angstrom": {"O165": 1.721, "O232": 1.831, "O267": 1.847, "O164": 1.85}, "bond_angles_degrees": [86.9, 93.8, 99.4, 106.9, 110.2, 141.8]}, {"atom": "Ga146", "bonds_angstrom": {"H286": 1.689, "N128": 1.921, "N132": 1.937, "N131": 1.945}, "bond_angles_degrees": [94.8, 107.6, 108.2, 113.2, 115.2, 117.6]}, {"atom": "Al200", "bonds_angstrom": {"O278": 1.785, "O162": 1.834, "O157": 1.837, "O177": 1.88, "O232": 1.983}}, {"atom": "O164", "bonds_angstrom": {"H287": 0.975, "Al211": 1.85, "Al189": 1.97}, "bond_angles_degrees": [86.8, 104.8, 117.0]}], "end": [{"atom": "H286", "bonds_angstrom": {"H287": 0.769}}, {"atom": "H287", "bonds_angstrom": {"H286": 0.769}}, {"atom": "Al211", "bonds_angstrom": {"O165": 1.705, "O164": 1.768, "O267": 1.772, "O232": 1.84}, "bond_angles_degrees": [93.4, 102.4, 104.0, 106.2, 112.0, 133.2]}, {"atom": "Ga146", "bonds_angstrom": {"N128": 1.876, "N131": 1.884, "N132": 1.903}, "bond_angles_degrees": [116.1, 118.7, 120.0]}, {"atom": "Al200", "bonds_angstrom": {"O278": 1.767, "O162": 1.825, "O157": 1.83, "O177": 1.871, "O232": 2.017}}, {"atom": "O164", "bonds_angstrom": {"Al211": 1.768, "Al189": 1.979, "Ga149": 1.998}, "bond_angles_degrees": [85.1, 121.5, 141.4]}]}, "near_atoms_in_HSE06_angstrom": {"start": {"H287": [0.72, -0.91, 0.23], "H286": [-0.67, 0.9, -0.08], "O164": [1.42, -0.26, 0.42], "Ga146": [-0.86, 0.62, -1.74], "Al211": [0.88, 1.42, 0.98], "N131": [0.45, -0.71, -2.28], "Ga149": [2.24, -0.25, -1.86], "O160": [0.01, -2.72, 0.07], "O246": [0.1, -0.44, 2.88], "O232": [-0.43, 2.27, 1.94], "Al189": [1.93, -0.59, 2.29], "O156": [-2.61, -1.48, 0.05], "O177": [-2.23, 0.57, 2.14], "Ga145": [0.04, -2.56, -1.81], "N132": [-0.45, 2.44, -2.26], "Al200": [-2.24, 2.16, 1.13], "O165": [1.72, 2.64, 0.1], "O267": [2.18, 1.29, 2.28], "Al214": [-3.38, -0.22, 1.08], "Al255": [-0.88, 0.97, 3.33], "O157": [-3.41, 1.24, 0.06], "N128": [-2.58, 0.03, -2.35], "O261": [1.63, -2.34, 2.4], "Al199": [1.39, -3.42, 1.07], "O234": [3.69, -0.91, 1.88], "O162": [-2.1, 3.66, 0.09], "Al204": [0.61, 3.29, 3.11], "Al275": [3.26, 2.98, 1.22], "Ga117": [-0.42, 2.37, -4.24], "N101": [-0.84, 0.57, -4.89], "O278": [-3.22, 3.13, 2.25], "Al228": [-3.3, 4.58, 1.2]}, "top, those over 0.1 Å from the start": {"H287": [0.0, 0.0, 0.0], "H286": [-0.84, 0.28, -0.11], "O164": [1.38, -0.05, 0.31], "Ga146": [-0.88, 0.52, -1.9], "Al211": [1.14, 1.56, 1.03], "Ga149": [2.17, -0.26, -1.64], "O160": [-0.03, -2.87, 0.05], "O232": [-0.34, 2.25, 1.85], "N132": [-0.45, 2.37, -2.17], "O165": [1.86, 2.79, 0.1], "O267": [2.3, 1.29, 2.34], "Al275": [3.39, 3.09, 1.22]}, "end, those over 0.1 Å from the start": {"H287": [-0.38, 0.02, -0.03], "H286": [-1.11, 0.25, -0.03], "O164": [1.5, -0.06, 0.3], "Ga146": [-0.88, 0.53, -2.04], "Al211": [1.14, 1.52, 1.01], "Ga149": [2.17, -0.25, -1.57], "O160": [-0.04, -2.87, 0.05], "O232": [-0.34, 2.23, 1.83], "Al189": [1.92, -0.6, 2.16], "N132": [-0.45, 2.38, -2.17], "O165": [1.84, 2.79, 0.11], "O267": [2.3, 1.31, 2.33], "Al275": [3.37, 3.08, 1.22]}}, "run_times": ["r²SCAN relaxation in our DFT code (285 atoms): 55 s on 16 vCPUs (AMD EPYC).", "r²SCAN single point with a search for lower states in our DFT code, 4 runs (285 to 286 atoms): 111 to 736 s each on 16 vCPUs (AMD EPYC, Intel Xeon).", "sketches of the reaction's routes from a model of springs: 7 s on 2 vCPUs (AMD EPYC).", "searches for saddles and their ends with a learned potential, and not DFT (286 atoms): 40 s on one shared H100.", "r²SCAN single point in our DFT code, 4 runs (286 atoms): 56 to 123 s each on 16 vCPUs (Intel Xeon).", "r²SCAN relaxation of a reaction's end in our DFT code, 6 runs (286 atoms): 110 to 241 s each on 16 vCPUs (AMD EPYC, Intel Xeon, Intel Xeon 6975P-C).", "r²SCAN elastic band in our DFT code (286 atoms): 1,318 s on 16 vCPUs (Intel Xeon).", "HSE06 relaxation in our DFT code (285 atoms): 322 s on 16 vCPUs (AMD EPYC).", "HSE06 single point with a search for lower states in our DFT code (285 atoms): 36 s on one H200.", "HSE06 relaxation of a reaction's end in our DFT code, 2 runs (286 atoms): 441 to 928 s each on 16 vCPUs (Intel Xeon).", "HSE06 elastic band in our DFT code (286 atoms): 88 s on one H100.", "HSE06 single point with a search for lower states in our DFT code, 3 runs (286 atoms): 772 to 1,948 s each on 32 vCPUs (AMD EPYC, Intel Xeon).", "HISS single point with a search for lower states in our DFT code, 3 runs (286 atoms): 803 to 1,304 s each on 32 vCPUs (AMD EPYC, Intel Xeon).", "HISS single point with a search for lower states in our DFT code (285 atoms): 59 s on one H200.", "r²SCAN displacements of hydrogen in our DFT code, 3 runs (286 atoms): 432 to 1,091 s each on 16 vCPUs (Intel Xeon, Intel Xeon 6975P-C)."]}